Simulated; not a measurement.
{"formula": "SrTaNbIr2", "space_group": "I-4m2", "property": "Bader charges", "method": {"name": "r²SCAN, with Bader's analysis of the density", "program": "our DFT code", "known_error": "In our tests on over 100 crystals, our DFT code's and VASP's mean charges of an element differed by 0.01 e in the median, and by about 0.3 e at most, in perchlorates, where our DFT code's match a calculation with all the electrons."}, "notes": ["A Bader charge is not an oxidation state: in a salt it's usually smaller, and in an alloy it also counts how the atoms share the space.", "Our own script averages the atoms' charges, and gives any maximum of the density on a bond between two like atoms of a non-metal or metalloid to those atoms.", "Electrons between the atoms, as in an electride, count as an atom's unless the density has a maximum there.", "The values leave out spin–orbit coupling."], "values": {"mean_charges_e": {"Sr": 1.35, "Ta": 1.22, "Nb": 1.18, "Ir": -1.88}, "mean_basin_volumes_Å3": {"Sr": 17.9, "Ta": 16.5, "Nb": 15.7, "Ir": 28.2}}, "structure": {"cell": {"a": 4.482, "c": 10.599}, "sites": [["Sr", "2a", 0, 0, 0], ["Ta", "2c", 0, 0.5, 0.25], ["Nb", "2d", 0, 0.5, 0.75], ["Ir", "4e", 0, 0, 0.3719]], "relaxed_in": "r²SCAN", "starting_structure": "a calculated one from the Alexandria database"}, "ground_state": {"method": "r²SCAN", "program": "our DFT code", "energy_above_hull_meV_per_atom": 0, "magnetic_order": "none"}, "run_times": {"this_property": ["Our DFT code, r²SCAN single point with Bader charges (5 atoms, 864 k-points): 21 s on 4 vCPUs (AMD EPYC)."]}}